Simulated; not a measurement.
{"formula": "BaAuSF", "space_group": "Cmme", "property": "point defect", "of": {"defect": "K on Ba's site"}, "method": {"name": "DD-RSH-CAM supercell at one k-point, with the atoms held where r²SCAN left them after a search in PBEsol, and corrected for its size", "program": "VASP 6.6.1, with our DFT code for the band gap and the permittivities, and pydefect 0.10.1 for the correction", "known_error": "Four deep acceptors' levels were 0.4 to 1.2 eV deeper than measured."}, "notes": ["Charges from +1 to −1 were calculated, in a supercell of 48 atoms whose images lie 9.9 Å apart. There, at one mean-value k-point, away from Γ, VASP relaxed eight defect structures with PBEsol, and then, with r²SCAN, the best at each charge that the defect held. A relaxation stops, often at its first step in the second functional, once it is predicted to gain under 4 meV more in the first or 8 meV in the second, and that gain is counted. One that runs out of steps may have up to 50 meV left. The size correction (after Kumagai and Oba) uses a static permittivity of 10.0 to 11.9 by axis.", "Only the nearest neighbours are listed, so longer bonds may be left out.", "A shallow level's depth isn't the hybrid's own, since the model takes its mass and permittivity from the study in r²SCAN.", "The remaining notes are on the crystal's structure and ground state.", "In our tests on compounds of Rh, Ir, Pd, Pt or Au with oxygen or a halogen, the gap in r²SCAN was typically 30 to 50% narrower than HSE06's, which may itself be too wide.", "With spin–orbit coupling a gap in r²SCAN is usually too narrow, so it needn't be nearer the real one than the gap without."], "caution": "Some of these results are doubtful; see the notes after them.", "structure": {"cell": {"a": 6.247, "b": 6.217, "c": 9.185}, "sites": [["Ba", "4g", 0, 0.25, 0.3389], ["Au", "4e", 0.25, 0.25, 0], ["S", "4g", 0, 0.25, 0.8078], ["F", "4b", 0.25, 0, 0.5]], "relaxed_in": "r²SCAN", "starting_structure": "a guess, made by putting other elements into another crystal's structure, and relaxing or resizing it with learned potentials"}, "values": {"host_band_gap_eV": 3.14, "stable_charges": [0, -1], "transition_levels": [{"charges": "0/-1", "above_valence_band_eV": 0.05, "below_conduction_band_eV": 3.09, "kind": "shallow acceptor"}]}, "ground_state": {"method": "r²SCAN", "program": "our DFT code", "energy_above_hull_meV_per_atom": 0, "magnetic_order": "none"}, "notes_on_the_results": {"notes": ["VASP then ran DD-RSH-CAM on two of the defect's structures and on the perfect cell, with the atoms held. Those are the states that were stable in r²SCAN or might become so, and the hybrid hasn't tested any other charge. The valence-band top is the perfect cell's highest level, moved by r²SCAN's step from its k-point to the true top, and the gap of 3.1 eV is DD-RSH-CAM's by our DFT code. These values leave out spin–orbit coupling, which narrows the ground state's gap by 0.19 eV. DD-RSH-CAM's share of exact exchange falls from 100% at short range to 20% at long range, which is the inverse of the crystal's electronic permittivity, and is half way between at 0.4 Å. Where a band edge is made of d levels whose shell isn't full, DD-RSH-CAM's gap can be far too wide: by 1 to 3 eV in the monoxides from MnO to NiO (Liu et al., 2020, J. Phys.: Condens. Matter 32, 015502). In our tests it is 0.7 eV too wide in TiO₂, whose shell is empty, and in LiCoO₂, whose cobalt has no moment, it is 6.5 eV where HSE06 gives 4.2.", "As the Fermi level rises through the gap, the defect's charge goes from 0 to −1. (0/−1) is shallow: no deeper state of its hole was found, and a hydrogen-like model with a calculated band mass of 0.43 free-electron masses binds it by roughly 0.05 eV. No positive state was found to be stable in the gap.", "Counting from the valence-band top, the study from r²SCAN's energies, in HSE06's gap of 2.4 eV, has (0/−1) shallow, about 0.05 eV from the valence-band top by a hydrogen-like model.", "At a charge of −1, it has 4 F at 2.72 Å and 4 S at 3.43 to 3.47 Å, where Ba had 4 F at 2.65 Å and 4 S at 3.39 Å.", "In DD-RSH-CAM some of the charge is in a band at a charge of 0, so that state is left out.", "These further numbers aren't settled. A state at a charge of 0 isn't counted, since some of the charge is in a band. If it is counted, then by DD-RSH-CAM's own states, at 0 and −1, (0/−1) lies 0.12 eV above the valence-band top. The energy of so spread a hole depends on the cell. At its one k-point, the perfect crystal's highest filled level lies 0.52 eV below the valence-band top, and the hole gains up to 0.35 eV by exchange with itself."]}, "run_times": {"this_property": ["Our DFT code, r²SCAN DFPT permittivity and Born charges with their ground state (8 atoms, 72 k-points, further k-points of its own for the field's response): 32 s on 16 vCPUs (AMD EPYC).", "Our DFT code, RPA@r²SCAN dielectric matrix at one q-point with its ground state (8 atoms, 4 k-points, 744 empty bands, 150 eV screening cutoff): 20 s on 16 vCPUs (Intel Xeon).", "Our DFT code, DD-RSH-CAM single point (8 atoms, 75 k-points): 46 s on 16 vCPUs (Intel Xeon).", "Our DFT code, DD-RSH-CAM's screened stand-in single point with band energies (8 atoms, 75 k-points, bands at 2 k-points): 49 s on 16 vCPUs (Intel Xeon).", "Our DFT code, HSE06 single point with band energies (8 atoms, 75 k-points, bands at 2 k-points): 29 s on 16 vCPUs (AMD EPYC).", "Our DFT code, r²SCAN single point with band energies (8 atoms, 128 k-points, bands at 4 k-points): 15 s on 4 vCPUs (Intel Xeon).", "Our DFT code, r²SCAN DFPT Γ-point phonons, permittivity and Born charges with their ground state (8 atoms, 72 k-points, further k-points of its own for the field's response): 55 s on 16 vCPUs (AMD EPYC).", "pydefect, finite-size charge corrections, 9 runs: 2 s each on 4 vCPUs, summing to 18 s.", "Its runs, timed or not, include those on the perfect crystal, and the semilocal search for the defect's structures."]}}